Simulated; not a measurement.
{"formula": "LaRhAl", "space_group": "Pnma", "property": "relaxed structure and formation energy", "method": {"name": "r²SCAN", "program": "dft", "known_error": "On alloys and other crystals with few anions or none in our tests, it missed measured formation enthalpies by 0.05 eV per atom and volumes by 1.5% on average. Its competing phases and elements may have used any of our builds. Put on one zero, their energies agreed within 0.13 meV per atom in nine of ten, but about one magnetic run in fifty ended in another state."}, "notes": ["A learned potential took the relaxation's first steps, and DFT finished it. No distortion of lower symmetry was looked for, except any that an order of spins or orbitals brings, so the crystal may be unstable against one.", "The hull is built from a list of measured and predicted phases of these elements, in the same method. Most of those were relaxed by a learned potential and then loosely by DFT, which in a few left the potential's cell as it was.", "In our tests the cohesive energies of 22 transition metals missed by 0.4 eV per atom on average, and a compound carries its elements' errors in proportion.", "The states at the Fermi level are averaged over about 0.1 eV.", "The formation energy is relative to double hcp La, fcc Rh and fcc Al."], "values": {"formation_energy_eV_per_atom": -0.848, "energy_above_hull_meV_per_atom": 17, "cohesive_energy_eV_per_atom": 5.17, "band_gap_eV": 0.0, "states_at_fermi_level_per_eV_per_atom": 0.57, "unenhanced_sommerfeld_coefficient_mJ_per_K2_per_mol_of_atoms": 1.35, "density_g_per_cm3": 7.1, "volume_Å3_per_atom": 20.95, "magnetic_order": "none", "dimensions_of_bonding": 3, "is_polar": false, "nearest_neighbours_Å": {"Rh–Al": 2.5, "La–Rh": 2.93}, "neighbours": {"La": "4 Rh (1 at 2.93, 1 at 3.08 and 2 at 3.09 Å), 6 Al (4 at 3.24, 1 at 3.25 and 1 at 3.40 Å) and 4 La (2 at 3.43 and 2 at 3.95 Å) [2 more Rh at 3.88 Å]", "Rh": "4 Al (1 at 2.50, 1 at 2.56 and 2 at 2.71 Å) and 4 La (1 at 2.93, 1 at 3.08 and 2 at 3.09 Å)", "Al": "4 Rh (1 at 2.50, 1 at 2.56 and 2 at 2.71 Å) and 6 La (4 at 3.24, 1 at 3.25 and 1 at 3.40 Å)"}, "shortest_distances_of_other_pairs_Å": {"Rh–Rh": 3.4, "Al–Al": 3.96}, "lowest_mixture_of_other_formulas": [{"formula": "La3Rh3Al4", "space_group": "Pnma", "share_of_atoms": 0.667, "formation_energy_eV_per_atom": -0.857, "structure_is_from": "OQMD"}, {"formula": "La2Rh2Al", "space_group": "C2/c", "share_of_atoms": 0.333, "formation_energy_eV_per_atom": -0.843, "structure_is_from": "Alexandria"}], "energy_above_that_mixture_meV_per_atom": 4}, "structure": {"cell": {"a": 7.617, "b": 4.758, "c": 6.938}, "sites": [["La", "4c", 0.0382, 0.25, 0.1734], ["Rh", "4c", 0.3531, 0.25, 0.932], ["Al", "4c", 0.1785, 0.25, 0.6161]], "relaxed_in": "r²SCAN", "before_relaxation": {"source": "a calculated one from the Open Quantum Materials Database", "space_group": "Pnma", "cell": {"a": 7.619, "b": 4.74, "c": 7.009}, "sites": [["La", "4c", 0.035, 0.25, 0.1751], ["Rh", "4c", 0.3517, 0.25, 0.9302], ["Al", "4c", 0.1815, 0.25, 0.6113]]}}, "notes_on_the_results": {"notes": ["The crystal lies 17 meV per atom above another structure of this formula, one from the Materials Project in space group Pnma too but with its atoms arranged differently. That structure has a formation energy of −0.864 eV per atom and 21.0 Å³ per atom, and is listed with 24 atoms in its primitive cell. On its own mesh of k-points, that structure's gap is zero in r²SCAN.", "No lower state came from starting with parallel or opposed spins."]}, "run_times": {"relaxation_and_ground_state": ["The learned potential PET-MAD, first guess at the structure, which DFT may not use (12 atoms): 10 s on 4 vCPUs (AMD EPYC).", "r²SCAN single point, 7 runs (12 atoms): from 20 s (144 k-points, light settings) to 48 s (144 k-points, spin-polarised, light settings) on 4 vCPUs (Intel Xeon), summing to 4.0 min.", "r²SCAN single point, 4 runs: from 15 s (12 atoms, 350 k-points) to 24 s (24 atoms, 72 k-points, spin-polarised, light settings) on 16 vCPUs (Intel Xeon), summing to 79 s.", "r²SCAN relaxation (12 atoms, 160 k-points, 8 steps): 27 s on 16 vCPUs (Intel Xeon).", "r²SCAN single point with band energies (12 atoms, 200 k-points, bands at 176 k-points): 24 s on 16 vCPUs (Intel Xeon).", "Together these used 51 vCPU-minutes."]}}